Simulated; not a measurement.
{"film": "Mo", "face": "Mo(110)", "precursor": "MoOCl4", "co_reactants": ["SiH(CH3)3"], "about": "A calculated cycle of thermal atomic layer deposition (ALD), in growth on one face of the film itself, so it says nothing of nucleation on another material. Its values are calculated, and use a measurement only where they say so. The precursor and the process may never have been tried, and volatility wasn't calculated. * marks an adsorbed species, (g) a gas and (s) a solid. Formulas show which atoms are joined, and no multiple bonds.", "caveat": "In rev-vdW-DF2's tests of this slab with Cl, CO and an adatom, a finer k-mesh than the energies' moved an energy of adsorption by up to 0.03 eV (1.5%), a wider cell (where the site was the same) by 0.02 eV (0.8%), and more held layers by 0.02 eV (0.9%), where the percentages are of those energies' mean size.", "series": ["Thermal ALD on Mo(110) with SiH(CH3)3, in which the metal's precursor changes", "Thermal ALD on Mo(110) from MoOCl4, in which the co-reactant changes", "Thermal ALD from MoOCl4 and SiH(CH3)3, in which the film or its face changes"], "conditions": "MoOCl4 at 10 Pa for 2 s, then SiH(CH3)3 at 100 Pa for 10 s, each followed by 5 s in vacuum.", "method": {"slab": "The slab was cut from the crystal at rev-vdW-DF2's lattice (a = 3.149 Å), and is 6.7 Å thick, with its lowest 50% of atoms held.", "dft": "Plane-wave PAW DFT in our DFT code. Each adsorbed fragment and each step was calculated alone on a slab about 11 to 14 Å wide. Learned potentials proposed poses and paths, and rev-vdW-DF2 gave the structures and the adsorbates' harmonic vibrations. r²SCAN+rVV10, optB88-vdW and RPBE are single points on those. optB88-vdW is close kin to rev-vdW-DF2, so their agreement shows little. RPBE has no dispersion, and can leave a molecule unbound on those structures, which acts as a false barrier to its landing, so its kinetics means little for bulky precursors.", "network": "The steps were listed by rule: the loss of each ligand, the scissions of small fragments, chosen transfers of H and of ligands, and the ways to volatile products. A step outside that list may be faster. A metal complex or silane that any of our cycles doses is taken only in the pose in which it lands, even where a step makes it on the face. Some have a form that is lower by 0.2 to about 2 eV, so such a step can be far too slow. No step here joins C* to C2*, which can matter. ", "rates": "Harmonic transition-state theory, on the adsorbates' own modes less a saddle's lowest, with those under 50 cm⁻¹ raised to that, and ideal gases with their full entropy. There's no tunnelling, and equivalent paths count once. Diffusion and a molecule's landing in its adsorbed state are assumed to have no barrier. An atom joins or leaves a solid, with no barrier, as a bare adatom. On a flat face a lone one usually lies well above the solid, so the last ligand may leave more easily at a real step or island. A metal atom can also do so with one of the face's O, as at a kink, and in a further run with one halogen. Either can give etching, which may or may not be real. Where DFT's layers of a compound film's own elements, or of Al or Zn, gather into islands, atoms also pass straight between those and the solids, which can speed etching as well as growth, though a step's values are a lone adatom's. Other atoms first have to leave theirs.", "simulation": "Our own mean-field rate equations, with 15 sites a nm² and nothing fitted to measurements, ran from the clean face for up to 100 cycles. Residues can go on building up for thousands, so even a growth that isn't marked as still changing may later fall, or stop. By-products never return, one with a metal, Si or B but no C or H leaves no faster than its vapour pressure in that functional allows (where it isn't also a reactant, and the calculated solids and 100 Pa of O2 can make it up; RPBE's is often many powers of ten above the others', and can give false etching), and the face keeps its structure. In a cycle, residues stay on top and block the face, and a solid that their chemical potentials favour is only noted. The precursor was also run by itself, on the steps that all its cycles on this face share, and once more with its metal's carbides, nitrides, oxides and phosphides free to grow and one atomic layer of the film within reach. Any carbon of its own can also become graphite, with no barrier, in a third such run, and in no other. In those three its own O, and its N except on a nitride, are crowded as its other fragments are. No other solid has a surface of its own, so the model can miss the growth of an oxide that ends a real window. The cycles ended sooner only where they repeated exactly, or were very slow to integrate. Any others are marked as still changing if their deposit varied by over 5% plus 0.005 atoms a nm² in the last 30, unless they swing. A swing's mean can depend on the time steps. Si or B that nothing takes up stays adsorbed, so its dose limits itself by assumption. Bare foreign adatoms that are under 1e-20 a site name no solid, unless the face also holds islands of them, or bare carbon chains.", "crowding": "A fragment's binding weakens as in DFT's layers of it, or of one with the same two or more atoms other than H, and steeply beyond the densest, which a small cell can make too sharp for a large ligand. Any other, and NH3, is raised by the layer's spreading pressure times its van der Waals footprint, and if it's volatile by at most its binding. Any attraction in DFT's layers is left out, unless single atoms gather into islands. A gas with a calculated vapour pressure counts as volatile above 1e-4 Pa, a sharp switch that can itself start or stop the growth. Only this cycle's own layers lend their curves, so another cycle on this face may crowd the same fragment differently. A molecule that may lie on top of the layer takes almost no room, so one that evaporates slowly can pile up past a layer. A metal complex's saddle is raised as its reactants are, and any other by the mean of its two sides. There are no hydrogen bonds between unlike species, so NH3 and H2O are hindered too much. In 5678 of our rev-vdW-DF2 calculations of a fragment or a saddle in a layer of another, made after this rule was chosen, the mean rise was 0.52 eV, and 0.80 eV by this rule, whose mean error was 0.50 eV (77% of the rises' mean size). 40% of those layers were of O, CO, Cl or F, and 75% on pure metals. A full layer can jam, since a step's products need their whole size in it, which can give a false lack of growth. Growth can be very sensitive to those sizes: making one residue 7% smaller cut one cycle's a hundredfold, and giving fragments that differ only in H their own sizes, in place of one, moved some onsets by over 200 K, in several functionals alike. The model also assumes that H crowds only H, that bare metal atoms crowd only each other, that a co-reactant's own O, N, halogen, Si, B, Al or Zn species crowd only each other (but for O beside a halide or oxide precursor), and that all the rest crowd each other. In DFT's layers those groups do crowd each other. The assumption stands in for a real layer's defects and for reactions on top of it, so the groups' amounts can add up to more than a real face holds. One further run has a single group."}, "checks_against_measurements": ["This model missed our pass mark against published processes (70% of each outcome right, and temperatures within 50 K, better than guessing their median and 75% in order). So did an earlier version, whose cases guided its changes. It ran at its own doses, on flat faces, and is fitted to no case, but wasn't built blind to any. Growth counted, self-limited or not, at any temperature that the paper tried, unless one foreign solid stayed favoured. The figures are rev-vdW-DF2's. Its new cases are too few for a pass. Of 6 processes that grew the metal, it grew it in 3, but all of those are just old cases with one more dose. In 6 that grew an oxide or a nitride, it grew no metal, but nothing else either. For 7 precursors, its temperatures of decomposition were a mean 219 K from the published ones (42% of the absolute temperature; +162 K with its sign), or 120 K (23%; +40 K) if their carbon can become graphite, against 85 K for guessing their median. Many of the published ones are only upper bounds, and one is disputed. On the old cases, which are no test of the changes, it grew the metal in 19 of the 24 that did (RPBE in 4, and rev-vdW-DF2 in 2 if every adsorbate crowds every other), and wrongly in 3 of the 11 that didn't. It was off by 78 K (16%; +58 K) in 18 lowest reported temperatures of growth, against 47 K for guessing, and by 267 K (50%; +255 K) in 8 of decomposition, or 126 K (24%; +37 K) with graphite, against 86 K. Temperatures outside 50 to 650 °C count as those ends, and without graphite 9 of the 15 precursors didn't decompose below 650 °C. Most of the processes that grew the metal burn the ligands of Ru, Rh or Ir, and none confirms the model's growth from a chloride, or of a silicide or an aluminide.", "Against the tabulated enthalpies of 26 whole reactions of 12 precursors (halides, carbonyls and RuO₄), for each molecule of precursor, the mean absolute error was 1.57 eV (47% of the mean size) in rev-vdW-DF2, 1.59 (47%) in r²SCAN+rVV10, 1.94 (57%) in optB88-vdW and 1.76 (52%) in RPBE. Every one was too far uphill in every method, so the methods' spread doesn't show this error. VASP repeated three of them in all but RPBE, and was a further 0.05 to 0.36 eV uphill (2% to 13% of the error). In rev-vdW-DF2, 93 differences between them of over 0.3 eV (5.1 on average) were 15% off, and 95% had the right sign. So rev-vdW-DF2 missed our pass mark (0.5 eV and 15%). For 3 that burn two precursors' ligands, the mean absolute error was 5.53 eV (8.9% of the mean size) in rev-vdW-DF2, 4.46 (7.1%) in r²SCAN+rVV10, 5.67 (9.1%) in optB88-vdW and 4.88 (7.8%) in RPBE. So rev-vdW-DF2 missed our pass mark (the same).", "Against 15 barriers of small molecules on Ru, Rh, Ir and NiAl, derived from measurements (three are those of functionals that match molecular beams, one of them RPBE), the mean absolute error was 0.41 eV (46% of the mean size) in rev-vdW-DF2, 0.50 (55%) in r²SCAN+rVV10, 0.35 (39%) in optB88-vdW and 0.16 (18%) in RPBE. On average rev-vdW-DF2 put the 7 from the gas 0.56 eV (77%) too low, the 5 splittings on the surface 0.29 eV (31%) too low and the 3 recombinations 0.28 eV (22%) too high. In rev-vdW-DF2, 29 differences between them of over 0.2 eV (0.87 on average) were 58% off, and 86% had the right sign. So rev-vdW-DF2 missed our pass mark (0.2 eV and 25%, with differences under 50% off and 85% right in sign). RPBE met it. Trends between faces are barely tested. No measured case had a halogen, a precursor or a large ligand, or was on Mo or a silicide.", "Against 9 binding energies of H, O and small molecules on Ru, Rh and Ir, derived from measurements, the mean absolute error was 0.33 eV (29% of the mean size) in rev-vdW-DF2, 0.49 (43%) in r²SCAN+rVV10, 0.33 (29%) in optB88-vdW and 0.29 (25%) in RPBE. In rev-vdW-DF2, all of them were too strong. RPBE's error is mostly that of NH₃ and two alkanes, which it binds too weakly or not at all. In rev-vdW-DF2, 7 differences between them of over 0.2 eV (0.61 on average) were 25% off, and 100% had the right sign. So rev-vdW-DF2 missed our pass mark (0.2 eV and 25%, with differences under 50% off and 85% right in sign). Trends between faces are barely tested. No measured case had a halogen, a precursor or a large ligand, or was on Mo or a compound."], "this_network": {"fragments": 94, "steps": {"with a saddle": 148, "with no saddle on their lowest proposed path": 6, "with an estimated top": 13, "dropped, since a fragment of theirs falls apart by itself": 5, "left out for want of a value": 2}, "layers": 15, "left_out": ["MoCl* + H* → Mo* + HCl*", "SiCl* + H* → HCl* + Si*"]}, "how_steps_are_given": "Each functional's list is the reaction energy and the barrier (electronic, in eV), and log10 of the rate constant per second at 200, 300 and 400 °C. All are for the bare face, and count from reactants that lie apart, so crowding changes them. A rate is the constant times each reactant's coverage, and a landing's is for one site at its dose's pressure. The bonds and the prefactor are rev-vdW-DF2's, and the prefactor goes with the electronic barrier at 300 °C. The lists of fastest steps rank only scissions, chosen transfers and desorption, and not additions or most other reverse steps, which may be faster.", "cycle": {"simulation": "rev-vdW-DF2's at 500 °C", "outcome": "self-limited growth, with solid SiO2 favoured", "its last cycle's balance for each Mo atom, to two figures, without traces but with side reactions, which an endless supply of gas can make huge": "26 MoOCl4(g) + 13 SiH(CH3)3(g) → Mo(s) + 13 MoCl4(g) + 7.5 MoOCl3(g) + 4.7 MoO2Cl2(g) + 4.8 SiCl(CH3)3(g) + 8 SiCl2(g) + 9.1 CO(g) + 19 H2(g) + 13 CH3(g) + 2.3 CH4(g)", "doubt": "For its gases to leave at 500 °C, the model's crowding has to weaken their binding: MoCl4's by at least 2.7 eV, MoOCl3's by at least 2.2 eV and MoO2Cl2's by at least 2.0 eV. On a real face they may stay, or react in another way.", "route": "One closed route along that cycle's net flows, for one unit of Mo. Others run beside it, so its net reaction needn't be the balance.", "net": {"reaction": "MoOCl4(g) + 2 SiH(CH3)3(g) → Mo(s) + 2 SiCl2(g) + CO(g) + 5/2 H2(g) + 5 CH3(g)", "electronic energy, and free energy at 200, 300 and 400 °C with each gas at 1 bar, in eV": {"rev-vdW-DF2": [14.08, 7.83, 6.74, 5.64], "r²SCAN+rVV10": [14.19, 7.94, 6.85, 5.75], "optB88-vdW": [13.99, 7.74, 6.64, 5.55], "RPBE": [13.13, 6.88, 5.78, 4.69]}, "agreement": "The functionals agree on the sign at 300 °C, where they differ by up to 1.07 eV, or 16% of its mean size.", "by_other_methods": {"about": "Enthalpy at 298 K, partly from measurement. The gases and the solid's free atoms are in each method, in Gaussians, with rev-vdW-DF2's vibrations. The atoms condense by their elements' measured enthalpies of sublimation (CRC Handbook, 2000), and a compound forms from its elements in rev-vdW-DF2. It has no spin–orbit coupling, whose lowering of a heavy atom would put deposition further downhill. No rate or simulation uses it. Against the tabulated enthalpies of 12 reductions of gaseous halides and oxides by H₂, the mean absolute error was 0.46 eV (20% of the mean size) in ωB97M-V, 0.55 (23%) in ωB97M(2) and 0.35 (15%) in CCSD(T). So ωB97M-V missed our pass mark (0.5 eV and 15%). On the 26 reactions by which the slabs' methods were checked, the mean absolute error was 0.72 eV (21% of the mean size) in ωB97M-V, 0.85 (25%) in ωB97M(2) and 0.32 (9.4%) in CCSD(T). On the 3 that burn ligands, the mean absolute error was 1.68 eV (2.7% of the mean size) in ωB97M-V, 1.68 (2.7%) in ωB97M(2) and 0.32 (2.1%) in CCSD(T) (on the 1 that gave a value). No scored case had Rh or Ir.", "enthalpy_at_25_°C_eV": {"CCSD(T)": 11.6, "ωB97M-V": 11.34, "ωB97M(2)": 12.39}}}, "doses": [{"dose": "MoOCl4", "sum": "MoOCl4(g) + 2 Si* → Mo(s) + 2 SiCl2(g) + O*", "steps": [{"step": "MoOCl4(g) → MoOCl4*", "rev-vdW-DF2": [-6.07, 0.0, 3.7, 3.7, 3.6], "r²SCAN+rVV10": [-6.79, 0.0, 3.7, 3.7, 3.6], "optB88-vdW": [-5.98, 0.0, 3.7, 3.7, 3.6], "RPBE": [-3.88, 0.0, 3.7, 3.7, 3.6]}, {"step": "MoOCl4* → MoOCl3* + Cl*", "rev-vdW-DF2": [-1.06, 0.0, 12.2, 12.2, 12.2], "r²SCAN+rVV10": [-1.11, 0.0, 12.3, 12.3, 12.3], "optB88-vdW": [-1.06, 0.0, 12.3, 12.3, 12.3], "RPBE": [-0.89, 0.0, 12.3, 12.3, 12.3], "bonds_at_the_saddle": "Mo–Cl 2.58 Å", "log10_prefactor": 12.3}, {"step": "MoOCl3* → MoOCl2* + Cl*, with no saddle by assumption", "note": "Many starts of MoOCl3* fell apart as they relaxed on the learned potential PET-MAD, so the simulation lets it split and rejoin with no saddle, beside any path that has one. DFT didn't test that.", "reaction_energy_eV": {"rev-vdW-DF2": -0.36, "r²SCAN+rVV10": -0.29, "optB88-vdW": -0.4, "RPBE": -0.56}}, {"step": "Cl* + Si* → SiCl*", "times": "2", "rev-vdW-DF2": [0.86, 1.22, -0.1, 2.1, 3.7], "r²SCAN+rVV10": [0.9, 1.31, -1.1, 1.3, 3.0], "optB88-vdW": [0.84, 1.21, 0.0, 2.3, 3.8], "RPBE": [0.49, 1.0, 2.2, 4.1, 5.4], "bonds_at_the_saddle": "Si–Cl 2.17 Å", "log10_prefactor": 12.9}, {"step": "SiCl* + Cl* → SiCl2*", "times": "2", "note": "In DFT further bonds parted beyond its top.", "rev-vdW-DF2": [1.32, 1.33, -1.2, 1.2, 2.9], "r²SCAN+rVV10": [1.5, 1.52, -3.3, -0.5, 1.5], "optB88-vdW": [1.32, 1.32, -1.2, 1.3, 3.0], "RPBE": [1.46, 1.48, -2.9, -0.2, 1.8], "bonds_at_the_saddle": "Cl–Si 2.40 Å", "log10_prefactor": 12.9}, {"step": "SiCl2* → SiCl2(g)", "times": "2", "rev-vdW-DF2": [3.06, 3.06, -15.0, -9.5, -5.6], "r²SCAN+rVV10": [3.47, 3.47, -19.3, -13.1, -8.7], "optB88-vdW": [2.98, 2.98, -14.0, -8.7, -5.0], "RPBE": [2.12, 2.12, -4.8, -1.1, 1.5], "log10_prefactor": 17.5}, {"step": "MoO2Cl2* → MoO2Cl* + Cl*, with no saddle by assumption", "note": "Many starts of MoO2Cl2* fell apart as they relaxed on the learned potential PET-MAD, so the simulation lets it split and rejoin with no saddle, beside any path that has one. DFT didn't test that.", "reaction_energy_eV": {"rev-vdW-DF2": -0.38, "r²SCAN+rVV10": -0.42, "optB88-vdW": -0.4, "RPBE": -0.48}}, {"step": "MoO2Cl* → MoO2* + Cl*", "rev-vdW-DF2": [-0.5, 0.22, 10.1, 10.5, 10.8], "r²SCAN+rVV10": [-0.49, 0.26, 9.7, 10.2, 10.5], "optB88-vdW": [-0.46, 0.21, 10.2, 10.6, 10.9], "RPBE": [-0.39, 0.13, 11.0, 11.3, 11.5], "bonds_at_the_saddle": "Mo–Cl 2.37 Å", "log10_prefactor": 12.5}, {"step": "MoO2* → MoO* + O*", "rev-vdW-DF2": [0.02, 10.8, 11.1, 11.3], "r²SCAN+rVV10": [-0.01, 10.8, 11.1, 11.3], "optB88-vdW": [-0.01, 0.15, 11.0, 11.3, 11.5], "RPBE": [-0.07, 0.07, 11.8, 11.9, 12.0], "bonds_at_the_saddle": "Mo–O 3.15 Å", "log10_prefactor": 12.6}, {"step": "MoO* → Mo(s) + O*, as at a kink, with no saddle by assumption", "reaction_energy_eV": {"rev-vdW-DF2": -1.58, "r²SCAN+rVV10": -1.63, "optB88-vdW": -1.51, "RPBE": -1.52}}, {"step": "MoOCl2* + O* → MoO2Cl2*", "note": "In DFT further bonds parted beyond its top.", "rev-vdW-DF2": [0.33, 0.62, 5.9, 7.1, 7.9], "r²SCAN+rVV10": [0.31, 0.66, 5.4, 6.7, 7.5], "optB88-vdW": [0.39, 0.61, 6.0, 7.1, 7.9], "RPBE": [0.53, 0.61, 6.0, 7.1, 7.9], "bonds_at_the_saddle": "Mo–O 2.79 Å", "log10_prefactor": 12.5}]}, {"dose": "SiH(CH3)3", "sum": "2 SiH(CH3)3(g) + O* → CO(g) + 5/2 H2(g) + 5 CH3(g) + 2 Si*", "steps": [{"step": "SiH(CH3)3(g) → SiH(CH3)3*", "times": "2", "rev-vdW-DF2": [-0.42, 0.0, 5.0, 4.9, 4.9], "r²SCAN+rVV10": [-0.55, 0.0, 5.0, 4.9, 4.9], "optB88-vdW": [-0.48, 0.0, 5.0, 4.9, 4.9], "RPBE": [0.44, 0.44, -2.6, -1.7, -1.0]}, {"step": "SiH(CH3)3* → Si(CH3)3* + H*, with no saddle by assumption", "times": "2", "note": "Many starts of SiH(CH3)3* fell apart as they relaxed on the learned potential PET-MAD, so the simulation lets it split and rejoin with no saddle, beside any path that has one. DFT didn't test that.", "reaction_energy_eV": {"rev-vdW-DF2": -1.48, "r²SCAN+rVV10": -1.64, "optB88-vdW": -1.29, "RPBE": -1.11}}, {"step": "Si(CH3)3* → Si(CH3)2* + CH3*", "times": "2", "rev-vdW-DF2": [-0.39, 0.49, 7.9, 8.8, 9.4], "r²SCAN+rVV10": [-0.43, 0.5, 7.8, 8.7, 9.3], "optB88-vdW": [-0.31, 0.55, 7.3, 8.3, 8.9], "RPBE": [-0.32, 0.61, 6.7, 7.7, 8.5], "bonds_at_the_saddle": "Si–C 2.30 Å", "log10_prefactor": 13.1}, {"step": "Si(CH3)2* → SiCH3* + CH3*", "times": "2", "rev-vdW-DF2": [-0.9, 0.22, 10.5, 10.9, 11.1], "r²SCAN+rVV10": [-0.99, 0.22, 10.5, 10.9, 11.2], "optB88-vdW": [-0.83, 0.25, 10.2, 10.6, 10.9], "RPBE": [-0.81, 0.28, 9.8, 10.3, 10.7], "bonds_at_the_saddle": "C–Si 2.20 Å", "log10_prefactor": 12.8}, {"step": "SiCH3* → CH3* + Si*", "times": "2", "rev-vdW-DF2": [-0.04, 1.19, 0.0, 2.1, 3.6], "r²SCAN+rVV10": [-0.04, 1.3, -1.1, 1.2, 2.8], "optB88-vdW": [0.03, 1.23, -0.4, 1.8, 3.3], "RPBE": [0.34, 1.48, -3.0, -0.4, 1.5], "bonds_at_the_saddle": "C–Si 2.20 Å", "log10_prefactor": 12.6}, {"step": "CH3* → CH2* + H*", "rev-vdW-DF2": [-0.24, 0.65, 7.5, 8.5, 9.2], "r²SCAN+rVV10": [-0.32, 0.68, 7.2, 8.2, 9.0], "optB88-vdW": [-0.21, 0.69, 7.1, 8.2, 8.9], "RPBE": [-0.2, 0.69, 7.2, 8.2, 9.0], "bonds_at_the_saddle": "C–H 1.59 Å", "log10_prefactor": 14.3}, {"step": "CH2* → CH* + H*", "rev-vdW-DF2": [-0.77, 11.3, 11.5, 11.6], "r²SCAN+rVV10": [-0.85, 0.16, 11.4, 11.5, 11.7], "optB88-vdW": [-0.77, 0.2, 11.0, 11.2, 11.4], "RPBE": [-0.75, 0.18, 11.2, 11.4, 11.5], "bonds_at_the_saddle": "C–H 1.51 Å", "log10_prefactor": 13.0}, {"step": "CH3* → CH3(g)", "times": "5", "rev-vdW-DF2": [2.68, 2.68, -11.1, -6.3, -2.9], "r²SCAN+rVV10": [2.65, 2.65, -10.8, -6.0, -2.7], "optB88-vdW": [2.58, 2.58, -10.0, -5.3, -2.1], "RPBE": [2.04, 2.04, -4.3, -0.7, 1.9], "log10_prefactor": 17.3}, {"step": "CH* → C* + H*", "rev-vdW-DF2": [-0.01, 1.11, 2.3, 4.2, 5.5], "r²SCAN+rVV10": [-0.03, 1.18, 1.5, 3.5, 4.9], "optB88-vdW": [0.04, 1.17, 1.6, 3.6, 5.0], "RPBE": [0.16, 1.24, 0.9, 3.0, 4.5], "bonds_at_the_saddle": "C–H 1.53 Å", "log10_prefactor": 13.9}, {"step": "C* + O* → CO*", "rev-vdW-DF2": [1.73, 2.56, -13.8, -9.0, -5.7], "r²SCAN+rVV10": [1.88, 2.79, -16.1, -11.0, -7.4], "optB88-vdW": [1.71, 2.54, -13.5, -8.8, -5.5], "RPBE": [1.4, 2.42, -12.3, -7.8, -4.7], "bonds_at_the_saddle": "C–O 1.88 Å", "log10_prefactor": 13.5}, {"step": "CO* → CO(g)", "rev-vdW-DF2": [1.97, 1.97, -4.7, -1.1, 1.4], "r²SCAN+rVV10": [2.17, 2.17, -6.7, -2.8, -0.1], "optB88-vdW": [1.91, 1.91, -4.0, -0.5, 1.8], "RPBE": [1.45, 1.45, 0.9, 3.5, 5.3], "log10_prefactor": 16.2}, {"step": "2 H* → H2*, with no saddle by assumption", "times": "5/2", "note": "Many starts of H2* fell apart as they relaxed on the learned potential PET-MAD, so the simulation lets it split and rejoin with no saddle, beside any path that has one. DFT didn't test that.", "reaction_energy_eV": {"rev-vdW-DF2": 1.01, "r²SCAN+rVV10": 1.13, "optB88-vdW": 0.99, "RPBE": 0.95}}, {"step": "H2* → H2(g)", "times": "5/2", "rev-vdW-DF2": [0.4, 0.4, 10.5, 11.1, 11.6], "r²SCAN+rVV10": [0.49, 0.49, 9.5, 10.3, 10.9], "optB88-vdW": [0.35, 0.35, 11.0, 11.6, 11.9], "RPBE": [0.21, 0.21, 12.6, 12.8, 13.0], "log10_prefactor": 14.7}]}]}, "competing_reactions": {"fastest_steps_of_each_reactant_and_ligand": {"MoOCl4*": [{"step": "MoOCl4* → MoOCl2* + 2 Cl*, with no saddle by assumption", "note": "Many starts of MoOCl4* fell apart as they relaxed on the learned potential PET-MAD, so the simulation lets it split and rejoin with no saddle, beside any path that has one. DFT didn't test that.", "reaction_energy_eV": {"rev-vdW-DF2": -1.42, "r²SCAN+rVV10": -1.4, "optB88-vdW": -1.46, "RPBE": -1.45}}, {"step": "MoOCl4* → MoOCl3* + Cl*", "values": "as above"}, {"step": "MoOCl4* → MoCl4* + O*", "note": "In DFT further bonds parted beyond its top.", "rev-vdW-DF2": [-1.16, 0.16, 10.8, 11.0, 11.2], "r²SCAN+rVV10": [-1.18, 0.18, 10.5, 10.8, 11.0], "optB88-vdW": [-1.22, 0.12, 11.1, 11.4, 11.5], "RPBE": [-1.12, 0.12, 11.1, 11.3, 11.5], "bonds_at_the_saddle": "Mo–O 2.56 Å", "log10_prefactor": 12.4}, {"step": "MoOCl4* → MoOCl4(g)", "rev-vdW-DF2": [6.07, 6.07, -46.6, -35.5, -27.7], "r²SCAN+rVV10": [6.79, 6.79, -54.3, -41.8, -33.1], "optB88-vdW": [5.98, 5.98, -45.6, -34.7, -27.0], "RPBE": [3.88, 3.88, -23.3, -16.2, -11.3], "log10_prefactor": 17.9}], "SiH(CH3)3*": [{"step": "SiH(CH3)3* → Si(CH3)3* + H*, with no saddle by assumption", "values": "as above"}, {"step": "SiH(CH3)3* → SiH(CH3)3(g)", "rev-vdW-DF2": [0.42, 0.42, 11.4, 12.1, 12.6], "r²SCAN+rVV10": [0.55, 0.55, 10.1, 11.0, 11.6], "optB88-vdW": [0.48, 0.48, 10.8, 11.6, 12.1], "RPBE": [-0.44, 0.0, 13.0, 13.1, 13.1], "log10_prefactor": 15.8}, {"step": "SiH(CH3)3* → Si(CH3)3* + H*", "note": "Its top isn't a converged saddle, but is held where a learned potential's was.", "rev-vdW-DF2": [-1.48, 9.8, 10.1, 10.2], "r²SCAN+rVV10": [-1.64, 0.15, 10.0, 10.2, 10.4], "optB88-vdW": [-1.29, 0.22, 9.2, 9.6, 9.8], "RPBE": [-1.11, 0.32, 8.2, 8.7, 9.1], "log10_prefactor": 11.5}]}, "the_precursor_alone": {"about": "One dose and purge of the precursor on the clean face at 400 °C, in rev-vdW-DF2's simulation.", "gases_given_off_less_taken_up_per_nm2": {"MoOCl4(g)": -16, "MoCl4(g)": 13, "Cl2(g)": 4.3, "MoOCl3(g)": 1.4, "MoO2Cl2(g)": 0.037}, "left_on_each_nm2": {"O*": 14}, "doubt": "For its gases to leave at 400 °C, the model's crowding has to weaken their binding: MoCl4's by at least 3.1 eV, Cl2's by at least 3.7 eV and MoOCl3's by at least 2.6 eV. On a real face they may stay, or react in another way.", "one_of_its_routes": "MoOCl4(g) → MoCl4(g) + O*", "steps": [{"step": "MoOCl4(g) → MoOCl4*", "values": "as above"}, {"step": "MoOCl4* → MoCl4* + O*", "values": "as above"}, {"step": "MoCl4* → MoCl4(g)", "rev-vdW-DF2": [5.74, 5.74, -42.1, -31.6, -24.3], "r²SCAN+rVV10": [5.91, 5.91, -43.9, -33.1, -25.5], "optB88-vdW": [5.64, 5.64, -41.0, -30.7, -23.5], "RPBE": [3.59, 3.59, -19.2, -12.7, -8.2], "log10_prefactor": 18.9}]}, "by_thermodynamics": {"about": "Each reactant's most favourable overall reaction by itself or with the film, whatever its rate, among the calculated solids and this network's gases, by rev-vdW-DF2's free energy at 300 °C.", "MoOCl4": {"reaction": "3/2 Mo(s) + MoOCl4(g) → 2 MoCl2(s) + 1/2 MoO2(s)", "electronic energy, and free energy at 200, 300 and 400 °C with each gas at 1 bar, in eV": {"rev-vdW-DF2": [-2.94, -1.76, -1.53, -1.3], "r²SCAN+rVV10": [-3.42, -2.24, -2.01, -1.78], "optB88-vdW": [-3.24, -2.06, -1.83, -1.6], "RPBE": [-1.34, -0.16, 0.08, 0.31]}, "agreement": "The functionals disagree on the sign at 300 °C, where they differ by up to 2.09 eV, or 153% of its mean size."}, "SiH(CH3)3": {"reaction": "9 Mo(s) + SiH(CH3)3(g) → Mo3Si(s) + 3 Mo2C(s) + 5 H2(g)", "electronic energy, and free energy at 200, 300 and 400 °C with each gas at 1 bar, in eV": {"rev-vdW-DF2": [-0.71, -3.59, -4.0, -4.42], "r²SCAN+rVV10": [-0.13, -3.01, -3.42, -3.84], "optB88-vdW": [-0.32, -3.21, -3.61, -4.04], "RPBE": [0.43, -2.45, -2.85, -3.28]}, "agreement": "The functionals agree on the sign at 300 °C, where they differ by up to 1.15 eV, or 33% of its mean size."}}, "decomposition_in_the_gas": {"method": "Single points in Gaussian bases in our DFT code, on PBE0-D3(BJ) structures, for the single steps that a search with the learned potential OrbMol-v2 found likeliest. Saddles have transition-state theory's rates, and bonds that break without one a ceiling, from rejoining at every collision. The rates are for 10 Pa of the vapour in 100 Pa of N2, and are forward ones alone, so less is lost where the products rejoin. Surfaces, chains and routes of several steps aren't counted, and can be far faster. Against 5 measured rates of silanes' and aluminium alkyls' eliminations at high pressure, the rates were off by a mean factor of 18.1 in ωB97M-V, 19.8 in PBE0-D3(BJ) and 86.0 in r²SCAN-D4. As free-energy barriers, in ωB97M-V, 8 differences between them of over 0.2 eV (0.68 on average) were 29% off, and 100% had the right sign. So ωB97M-V missed our pass mark (tenfold, with differences under 50% off and 85% right in sign). No transition metal's rate was checked, nor the slowing at low pressure. These rates aren't in the simulation.", "MoOCl4": {"fastest_at_400_°C": "MoOCl4 → MoOCl3 + Cl", "log10 of a ceiling on the calculated channels' forward rate per second at 200, 300 and 400 °C": {"ωB97M-V": [-3.8, -0.9, 1.0], "PBE0-D3(BJ)": [-5.6, -2.3, -0.1], "r²SCAN-D4": [-8.2, -4.3, -1.8], "ωB97M(2)": [-5.7, -2.4, -0.2], "CCSD(T)": [-4.7, -1.6, 0.4]}}, "SiH(CH3)3": {"fastest_at_400_°C": "SiH(CH3)3 → Si(CH3)2 + CH4", "log10 of the calculated channels' forward rate per second at 200, 300 and 400 °C": {"ωB97M-V": [-21.5, -15.3, -10.8], "PBE0-D3(BJ)": [-20.0, -14.0, -9.5], "r²SCAN-D4": [-19.3, -13.0, -8.4], "ωB97M(2)": [-22.0, -15.7, -11.0], "CCSD(T)": [-21.1, -14.9, -10.3]}}}}, "simulated_growth": {"about": "Simulated every 25 °C. Growth is the metal's atoms a nm² in the last cycle, and counts from 0.15. It's unlimited, as in chemical vapour deposition, if it's over 30 or if a dose of the precursor by itself still deposits over a quarter as much after 200 to 1,900 s of it, on the shared steps, which lack any traps or routes that this cycle's add. That deposit may then still be changing, by tenfold or more. What one reactant deposits otherwise is named at about that share, and etching is a net loss of the metal. Such rates assume an endless supply of gas. Self-limited growth needn't be saturated, since the cycle may clear the residues that stop a reactant by itself. A window is where growth is self-limited, the metal's share of the deposit is within 9 at.% of the film's, the precursor doesn't go on depositing with its residues, and no foreign solid is named. One is named only if it's favoured at the end of every dose (in unlimited growth, of the precursor's), among the elements and the incomplete set of compounds, nearly all binary, that were calculated. The face also has to hold over one atom a nm² of each of its foreign elements, even if only in whole ligands, so a solid may be favoured within a window too. Of several, the one that gains most for each of its atoms is named, though another may be more stable. Where the cycles swing, and no solid passes that test in all of them, one that passes it in over half of them is named. Wherever growth passed those tests as self-limited, up to five cycles were also run with the precursor's dose 100 times as long, and likewise with that of any co-reactant with Al or Zn. The precursor's part of a deposit is its metal, and that co-reactant's is all the rest. Unless that part was then under 4.5 atoms a nm², or under 7.5 times the usual growth, whole runs followed with the dose 10 and 100 times as long, and one that swings gives its mean. A rise from one length to the next is steep if each usual dose's length adds over 0.15 atoms a nm², and over a quarter of the usual growth. Growth doesn't count as self-limited where that part passes 45 atoms a nm² (80 for the precursor on a metal, with a co-reactant of Si or B, or with one of Al or Zn where the precursor alone deposits under 0.15) with or after a steep rise, even if it then levels off. Where the hundredfold dose gave under 45, but over 13.5 and over 22.5 times the usual growth, a dose 1,000 times as long was run too, which counts only if its own rise is steep. All those runs start from the clean face, which a longer dose can poison sooner, so a rise can be missed. The amounts are given up to 400 °C, and not for the further runs. All four functionals put every checked deposition from a halide, a carbonyl or RuO4 too far uphill, by about half of its enthalpy's mean size, so a lack of growth, or etching, may be false even where they agree.", "doubt": "SiO leaves as fast as its vapour pressure in the model allows at 550 to 650 °C in rev-vdW-DF2; 550 to 650 °C in optB88-vdW. That rate is an upper bound, and the pressure can be several powers of ten off, so any etching, onset or end of growth there is unsure. Near or below the simulated amounts of C* and O*, DFT's layers rebuild the face or react, so their saturation is unsure, and a real face may go on reacting.", "rev-vdW-DF2": {"outcomes": {"50 to 325 °C": "no growth of Mo, with solid C favoured", "350 to 475 °C": "no growth of Mo, with solid SiO2 favoured", "500 to 575 °C": "self-limited growth, with solid SiO2 favoured", "600 to 650 °C": "self-limited growth"}, "°C": [100, 150, 200, 250, 300, 350, 400], "Mo in a cycle": [0, 0, 0, 0, 0, 0, 0], "Mo from the precursor alone": [0, 0, 0, 0, 0, 0, 0], "at_400_°C_where_the_cycles_give_no_growth": {"left_on_each_nm2": {"O*": 14, "SiCH3*": 4.4, "SiO*": 1.6, "Si*": 0.88}}}, "r²SCAN+rVV10": {"outcomes": {"50 to 75 °C": "no growth of Mo, with solid C favoured", "100 to 300 °C": "no growth of Mo, with solid MoO2 favoured", "325 to 650 °C": "no growth of Mo, with solid SiO2 favoured"}, "°C": [100, 150, 200, 250, 300, 350, 400], "Mo in a cycle": [0, 0, 0, 0, 0, 0, 0], "Mo from the precursor alone": [0, 0, 0, 0, 0, 0, 0], "at_400_°C_where_the_cycles_give_no_growth": {"left_on_each_nm2": {"O*": 14, "SiCH3*": 6.6, "SiO*": 0.12}}}, "optB88-vdW": {"outcomes": {"50 to 275 °C": "no growth of Mo, with solid C favoured", "300 to 325 °C": "no growth of Mo, with solid MoO2 favoured", "350 °C": "no growth of Mo, with solid C favoured", "375 to 500 °C": "no growth of Mo, with solid SiO2 favoured", "525 to 575 °C": "self-limited growth, with solid SiO2 favoured", "600 to 650 °C": "self-limited growth"}, "°C": [100, 150, 200, 250, 300, 350, 400], "Mo in a cycle": [0, 0, 0, 0, 0, 0, 0], "Mo from the precursor alone": [0, 0, 0, 0, 0, 0, 0], "at_400_°C_where_the_cycles_give_no_growth": {"left_on_each_nm2": {"O*": 14, "SiCH3*": 6.3, "SiO*": 0.31}}}, "RPBE": {"outcomes": {"50 to 100 °C": "no growth of Mo, with solid Mo4O11 favoured", "125 to 425 °C": "no growth of Mo, with solid C favoured", "450 to 500 °C": "no growth of Mo, with solid Mo4O11 favoured", "525 to 600 °C": "no growth of Mo", "625 to 650 °C": "etching"}, "°C": [100, 150, 200, 250, 300, 350, 400], "Mo in a cycle": [0, 0, 0, 0, 0, 0, 0], "Mo from the precursor alone": [0, 0, 0, 0, 0, 0, 0], "where_the_layer_swings_from_cycle_to_cycle_so_that_the_last_ones'_mean_is_given": "550 to 575 °C", "at_400_°C_where_the_cycles_give_no_growth": {"left_on_each_nm2": {"O*": 14, "Si(CH3)3*": 0.3, "SiCH3*": 0.19}}}, "rev-vdW-DF2, if every adsorbate crowds every other": {"50 to 100 °C": "no growth of Mo, with solid MoCl2 favoured", "125 to 650 °C": "no growth of Mo, with solid MoO2 favoured"}, "rev-vdW-DF2, if a metal atom can join or leave the film with one halogen, as at a kink": {"50 to 325 °C": "no growth of Mo, with solid C favoured", "350 to 475 °C": "no growth of Mo, with solid SiO2 favoured", "500 to 575 °C": "self-limited growth, with solid SiO2 favoured", "600 to 650 °C": "self-limited growth"}}, "one_simulated_cycle": {"about": "Cycle 17 of rev-vdW-DF2's simulation at 500 °C, on each nm². Only the largest amounts are given.", "doses": [{"dose": "MoOCl4", "gases_given_off_less_taken_up": {"MoOCl4(g)": -21, "MoCl4(g)": 10, "MoOCl3(g)": 6.0, "SiCl2(g)": 5.9, "MoO2Cl2(g)": 3.8, "CO(g)": 2.3}, "left_after_its_purge": {"O*": 14, "SiO*": 2.3, "SiCl3*": 1.9, "SiCl*": 0.21}}, {"dose": "SiH(CH3)3", "gases_given_off_less_taken_up": {"H2(g)": 15, "SiH(CH3)3(g)": -10, "CH3(g)": 10, "CO(g)": 5.0, "SiCl(CH3)3(g)": 3.9, "CH4(g)": 1.8, "SiCl2(g)": 0.53}, "left_after_its_purge": {"O*": 12, "Si*": 9.4, "SiCl*": 0.89, "C2*": 0.81, "C*": 0.66, "Cl*": 0.091}}]}, "simulated_window_up_to_400_°C": {"rev-vdW-DF2": "none", "r²SCAN+rVV10": "none", "optB88-vdW": "none", "RPBE": "none", "agreement": "No functional has one.", "rev-vdW-DF2, if every adsorbate crowds every other": "none", "rev-vdW-DF2, if the steps whose tops weren't found have no barrier": "none", "rev-vdW-DF2, if a metal atom can join or leave the film with one halogen, as at a kink": "none"}}